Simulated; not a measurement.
{"step": "SiCl2OCH(CH2N(CH3)2)(CH3)* → SiClOCH(CH2N(CH3)2)(CH3)* + Cl*", "face": "δ-Ni₂Si(100)", "about": "Part of a network of reactions for the thermal atomic layer deposition of Ni2Si on itself. The slab was cut from the crystal at rev-vdW-DF2's lattice (a = 5.016, b = 3.715, c = 7.040 Å), and is 6.9 Å thick, with its lowest 44% of atoms held and Ni outermost. In rev-vdW-DF2 it had the lowest surface energy, by only 1 to 3%, of 57 endings of 9 low-index faces that aren't polar, each in its smallest cell, at chemical potentials midway between those of the film's equilibria with its two neighbouring solids. In rev-vdW-DF2's tests of this slab with Cl, CO and an adatom, a finer k-mesh than the energies' moved an energy of adsorption by up to 0.007 eV (0.5%), a wider cell (where the site was the same) by 0.009 eV (0.7%), and more held layers by 0.07 eV (5.0%), where the percentages are of those energies' mean size. The film is taken to be this form of the crystal, though it may grow in another, or be amorphous.", "method": "Plane-wave PAW DFT in our DFT code. rev-vdW-DF2 made the structures and vibrations, from starts that learned potentials proposed, and r²SCAN+rVV10, optB88-vdW and RPBE are single points on those structures. optB88-vdW is close kin to rev-vdW-DF2, so their agreement shows little, and RPBE has no dispersion, so it binds large fragments too weakly. A star marks what is adsorbed. Each fragment is alone in its cell on a clean face, where a film that grows is crowded and rough. Energies are electronic, with no zero-point energy unless they say so. The slab is Ni72Si36, with its lowest 48 atoms held, in a cell of 1.57 nm² by 25 Å, with a dipole correction. Its k-mesh is 2×2 shifted for structures and 2×2 shifted for energies, which are extrapolated from a Gaussian smearing of 0.2 eV. Each energy had a search for lower electronic states. rev-vdW-DF2's also tested for a magnet, and the other methods have spin only where it found one. Wavenumbers are with the slab held still, so by the reduced mass the stretch of a bond to one of its atoms is too low, by up to about half where that atom is much the lighter. Reactants and products are each at their lowest found, and apart, from runs that aren't among those timed here. Atoms count as bonded within 1.22 times the sum of their covalent radii plus 0.1 Å, and hollows of different stacking aren't told apart.", "search": "The learned potential PET-MAD began 18 scans and 40 guesses with the bonds half made, and refined the lowest, which it also tried at 24 other places. Another learned potential climbed from 32 copies of the lowest tops. DFT tried 3 of the lowest paths, and a lower one may exist. Moves between sites and conformers are taken to be faster than the step. One calculator jumped between all these structures, which is the likely cause of any warning on its trajectory's energy.", "known_errors": ["Against 15 barriers of small molecules on Ru, Rh, Ir and NiAl, derived from measurements (three are those of functionals that match molecular beams, one of them RPBE), the mean absolute error was 0.41 eV (46% of the mean size) in rev-vdW-DF2, 0.50 (55%) in r²SCAN+rVV10, 0.35 (39%) in optB88-vdW and 0.16 (18%) in RPBE. On average rev-vdW-DF2 put the 7 from the gas 0.56 eV (77%) too low, the 5 splittings on the surface 0.29 eV (31%) too low and the 3 recombinations 0.28 eV (22%) too high. In rev-vdW-DF2, 29 differences between them of over 0.2 eV (0.87 on average) were 58% off, and 86% had the right sign. So rev-vdW-DF2 missed our pass mark (0.2 eV and 25%, with differences under 50% off and 85% right in sign). RPBE met it. Trends between faces are barely tested. No measured case had a halogen, a precursor or a large ligand, or was on Mo or a silicide.", "A random 162 steps were searched again on PET-MAD alone, about three times as hard and from another seed. In rev-vdW-DF2 its top was over 0.1 eV lower (about 14% of a typical barrier) in 24, and that much higher in 11. Only 10 of the lower ones were converged saddles that lead to the products, and those were at most 0.5 eV lower.", "As a test of the program alone, VASP made r²SCAN+rVV10 single points on the same structures for 1099 steps of smaller fragments without spin. Its barriers differed from our DFT code's by a mean 0.004 eV (0.6% of their mean size), and by at most 0.03."], "outcome": "The top is a saddle that was converged on DFT's forces, with a negative curvature along its mode. DFT relaxations from its two sides gave the structures before and after it. Those could stop at 0.05 eV/Å, so either may be a shelf and no true minimum.", "top_above_the_reactants_eV": {"rev-vdW-DF2": 0.22, "r²SCAN+rVV10": 0.26, "optB88-vdW": 0.22, "RPBE": 0.23, "range": "0.04 eV, 17% of their mean size (0.04 eV without RPBE)"}, "reaction_energy_eV": {"rev-vdW-DF2": -0.15, "r²SCAN+rVV10": -0.11, "optB88-vdW": -0.15, "RPBE": -0.18, "range": "0.07 eV, 47% of their mean size (0.04 eV without RPBE)", "signs": "agree"}, "rates": {"about": "By transition-state theory, at kT/h over the highest in free energy of the top and the two sides, with no tunnelling, diffusion or count of equivalent paths. Where two fragments meet, a constant is per site, and is to be multiplied by both coverages. The adsorbate's atoms vibrate harmonically on a rigid slab, with imaginary modes and those under 50 cm⁻¹ raised to that, which understates the entropy of what is loosely bound.", "°C": [200, 300, 400], "forward": {"rev-vdW-DF2_zero_point_change_to_the_top_eV": -0.01, "rev-vdW-DF2_prefactor_over_the_top_at_300_°C_per_s": "3.0e+12", "log10_rate_constant_per_s": {"rev-vdW-DF2": [10.2, 10.6, 10.9], "r²SCAN+rVV10": [9.8, 10.3, 10.6], "optB88-vdW": [10.1, 10.6, 10.9], "RPBE": [10.0, 10.5, 10.8], "range": [0.4, 0.3, 0.3], "range_without_RPBE": [0.4, 0.3, 0.3]}}, "backward": {"rev-vdW-DF2_zero_point_change_to_the_top_eV": 0.0, "rev-vdW-DF2_prefactor_over_the_top_at_300_°C_per_s": "1.5e+12", "log10_rate_constant_per_s": {"rev-vdW-DF2": [8.2, 8.9, 9.4], "r²SCAN+rVV10": [8.2, 8.9, 9.4], "optB88-vdW": [8.2, 8.9, 9.4], "RPBE": [7.8, 8.5, 9.1], "range": [0.4, 0.4, 0.3], "range_without_RPBE": [0.0, 0.0, 0.0]}}}, "in_rev-vdW-DF2": {"apart": {"SiCl2OCH(CH2N(CH3)2)(CH3)*": "N to 1 Ni; Si to 2 Ni; Cl to 1 Ni", "SiClOCH(CH2N(CH3)2)(CH3)*": "N to 1 Ni; Si to 2 Ni", "Cl*": "Cl to 2 Ni"}, "along_the_path": {"before": {"eV_against_the_top_on_the_structures_mesh": -0.22, "parting_Si20–Cl22_Å": 2.22, "bonded": "N to 1 Ni; Si to 2 Ni; Cl to 1 Ni"}, "top": {"eV_against_the_top_on_the_structures_mesh": 0.0, "parting_Si20–Cl22_Å": 2.94, "bonded": "N to 1 Ni; Si to 2 Ni; Cl to 1 Ni"}, "after": {"eV_against_the_top_on_the_structures_mesh": -0.17, "parting_Si20–Cl22_Å": 3.56, "bonded": "N to 1 Ni; Si to 2 Ni; Cl to 1 Ni and 1 Si"}}, "at_the_top": {"bonds_to_the_slab_Å": {"N10–Ni(s)": [2.06], "Si20–Ni(s)": [2.2, 2.31], "Cl22–Ni(s)": [2.21]}, "own_bonds_Å": {"C1–C5": 1.52, "C5–C7": 1.52, "C7–N10": 1.5, "N10–C11": 1.49, "N10–C15": 1.49, "C5–O19": 1.43, "O19–Si20": 1.65, "Si20–Cl21": 2.07}, "bader_charge_e": -0.1, "bader_charges_e": {"C1": 0.02, "C5": 0.48, "C7": 0.29, "N10": -0.92, "C11": 0.29, "C15": 0.28, "O19": -1.34, "Si20": 1.84, "Cl21": -0.73, "Cl22": -0.53}, "work_function_eV": {"clean": 4.96, "with_it": 4.63}, "d_band_centre_of_the_bonded_atoms_when_clean_eV": -1.44, "largest_move_of_a_slab_atom_Å": 0.25, "wavenumbers_cm-1": "60i 47 58 73 89 102 110 124 152 174 186 199 214 230 236 258 265 284 324 333 345 431 467 512 521 531 704 830 880 904 950 973 993 1037 1080 1090 1123 1135 1167 1203 1249 1277 1324 1352 1365 1384 1400 1415 1418 1426 1433 1439 1442 1449 2707 2890 2899 2906 2942 2951 2984 3012 3017 3019 3035 3113", "structure_Å": "C1 0.00 0.00 3.06; H2 -0.17 -0.02 4.15; H3 -0.26 1.00 2.68; H4 1.07 -0.18 2.86; C5 -0.86 -1.04 2.37; H6 -0.67 -0.98 1.27; C7 -0.47 -2.45 2.82; H8 -0.63 -2.54 3.91; H9 0.61 -2.54 2.62; N10 -1.13 -3.62 2.15; C11 -0.32 -4.82 2.51; H12 -0.79 -5.72 2.10; H13 0.70 -4.73 2.09; H14 -0.25 -4.91 3.61; C15 -2.48 -3.84 2.73; H16 -2.92 -4.74 2.28; H17 -3.13 -2.99 2.52; H18 -2.40 -3.98 3.82; O19 -2.24 -0.75 2.62; Si20 -3.35 -0.07 1.60; Cl21 -4.43 1.17 2.86; Cl22 -5.40 -2.11 2.03; Ni(s) -1.26 -3.51 0.10; Ni(s) -3.04 0.55 -0.49; Ni(s) -4.43 -1.50 0.14"}}, "notes": ["Whatever has over nine atoms other than H is in a wider cell than the rest. Each energy is taken against its own cell's clean slab."], "run_times": ["a search for a fragment's poses with the learned potential PET-MAD (130 atoms): 1,025 s on 16 vCPUs (AMD EPYC).", "a search for a step's saddles with the learned potential PET-MAD (130 atoms): 1,746 s on 16 vCPUs (Intel Xeon).", "rev-vdW-DF2 search for a saddle and its ends in our DFT code, with the learned potential PET-MAD choosing the steps, 2 runs (130 atoms): 252 to 2,800 s each on 16 vCPUs (AMD EPYC, Intel Xeon).", "rev-vdW-DF2 relaxation of a slab in our DFT code (108 atoms): 70 s on 16 vCPUs (AMD EPYC).", "rev-vdW-DF2 single point on a slab in our DFT code, with a search for lower electronic states, 3 runs (108 to 130 atoms): 65 to 739 s each on 16 vCPUs (AMD EPYC).", "r²SCAN+rVV10 single point on a slab in our DFT code, with a search for lower electronic states, 2 runs (108 to 130 atoms): 272 to 620 s each on 16 vCPUs (AMD EPYC, Intel Xeon).", "optB88-vdW single point on a slab in our DFT code, with a search for lower electronic states, 2 runs (108 to 130 atoms): 71 to 76 s each on 16 vCPUs (AMD EPYC).", "RPBE single point on a slab in our DFT code, with a search for lower electronic states, 2 runs (108 to 130 atoms): 53 to 70 s each on 16 vCPUs (AMD EPYC).", "searches for saddles and their ends with a learned potential, and not DFT (130 atoms): 22 s on one shared H100.", "rev-vdW-DF2 force constants of an adsorbate by finite differences in our DFT code, 4 runs (130 atoms): 985 to 1,298 s each on 16 vCPUs (AMD EPYC)."]}